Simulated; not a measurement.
{"formula": "C11H18CdO10", "space_group": "P-1", "property": "surface energy and band edges", "of": {"face": "(1 0 1)", "termination": "H (out of CdC11H5O5), with half a plane of H at 0.41 Å, O at 0.72 Å, 2 H at 1.81 Å, 2 H at 2.30 Å, half a plane of H at 2.53 Å, 2 O at 2.67 Å, CdC11H4O5 (out of CdC11H5O5) at 3.00 Å and 3 H at 3.56 Å beneath it as cut"}, "method": {"name": "r²SCAN+rVV10 on a slab, with HSE06 for the band edges that are marked so", "program": "dft", "known_error": "In our tests on ten faces, ionisation energies were on average 0.4 eV off in HSE06 and 0.8 in r²SCAN, and up to 1.1 and 1.7 too low (MgO), and seven faces' affinities 0.3 and 0.4 eV off on average, and up to 0.9 and 1.2; the surface energy is untested."}, "notes": ["Layers, chains or molecules can stay where the learned potential left them, with forces under the limit, so the outer atoms' moves are unsure.", "The cut isn't flat, but goes round some atoms.", "The cut breaks only hydrogen bonds, 5.3 H···O (1.71 to 1.77 Å) per nm², for the two new faces together.", "The slab is bare and stoichiometric. A learned potential (PET-OMat) chose its cut and starting positions, from which r²SCAN+rVV10 relaxed it, with its middle held. A reconstruction may have been missed.", "The remaining notes are on the crystal's structure and ground state.", "The gap in r²SCAN+rVV10 is typically 20 to 30% too narrow, by our tests."], "caution": "Some of these results are doubtful; see the notes after them.", "structure": {"cell": {"a": 7.279, "b": 8.58, "c": 11.464, "alpha": 86.57, "beta": 86.63, "gamma": 88.56}, "sites": [["Cd", "2i", 0.2523, 0.2492, 0.4831], ["H", "2i", 0.0797, 0.715, 0.6478], ["H", "2i", 0.0483, 0.8935, 0.6134], ["H", "2i", 0.0301, 0.8144, 0.131], ["H", "2i", 0.0906, 0.3306, 0.1688], ["H", "2i", 0.1313, 0.5897, 0.9769], ["H", "2i", 0.2194, 0.5558, 0.5464], ["H", "2i", 0.2064, 0.4642, 0.7208], ["H", "2i", 0.1356, 0.5796, 0.4225], ["H", "2i", 0.2242, 0.8432, 0.2147], ["H", "2i", 0.2405, 0.9075, 0.0018], ["H", "2i", 0.2709, 0.5702, 0.0976], ["H", "2i", 0.2765, 0.8641, 0.7986], ["H", "2i", 0.3577, 0.5996, 0.7077], ["H", "2i", 0.3727, 0.5829, 0.953], ["H", "2i", 0.42, 0.3471, 0.8435], ["H", "2i", 0.4171, 0.661, 0.4179], ["H", "2i", 0.4733, 0.8309, 0.8832], ["H", "2i", 0.4693, 0.8329, 0.3709], ["C", "2i", 0.0343, 0.1757, 0.687], ["C", "2i", 0.0793, 0.8762, 0.2038], ["C", "2i", 0.1544, 0.1123, 0.0934], ["C", "2i", 0.1584, 0.2743, 0.0953], ["C", "2i", 0.2435, 0.0332, 0.0025], ["C", "2i", 0.2532, 0.3612, 1.0056], ["C", "2i", 0.2581, 0.5354, 0.0084], ["C", "2i", 0.3369, 0.122, 0.913], ["C", "2i", 0.3424, 0.2843, 0.9142], ["C", "2i", 0.4192, 0.8978, 0.8078], ["C", "2i", 0.4649, 0.1431, 0.2999], ["O", "2i", 0.0219, 0.7875, 0.5913], ["O", "2i", 0.0343, 0.3203, 0.6593], ["O", "2i", 0.0582, 0.0397, 0.1853], ["O", "2i", 0.1253, 0.0769, 0.6293], ["O", "2i", 0.2279, 0.5739, 0.7014], ["O", "2i", 0.2362, 0.5275, 0.4644], ["O", "2i", 0.3891, 0.0397, 0.3665], ["O", "2i", 0.4293, 0.06, 0.82], ["O", "2i", 0.4482, 0.2878, 0.3175], ["O", "2i", 0.4802, 0.2722, 0.6098]], "relaxed_in": "r²SCAN+rVV10", "starting_structure": "a measured one from the Crystallography Open Database", "slab": {"atoms": 240, "thickness_A": 18.9, "surface_cell": {"a": 8.58, "b": 13.21, "gamma": 87.8}}}, "values": {"surface_energy_J_per_m2": 0.23, "ionisation_energy_eV": 5.44, "electron_affinity_eV": 1.37, "ionisation_energy_hse06_eV": 5.91, "electron_affinity_hse06_eV": 0.98, "gap_at_face_eV": 4.07, "tensile_surface_stress_averaged_over_directions_N_per_m": 0.1, "outer_atoms_move_out_from_slab_middle_A": {"H": -1.1}}, "ground_state": {"method": "r²SCAN+rVV10", "program": "dft", "energy_above_hull_meV_per_atom": 139, "magnetic_order": "none"}, "notes_on_the_results": {"notes": ["Relaxing moves H atoms by up to 2.1 Å, so the values are of a face that has rearranged, and may no longer end as it was cut.", "Another cut of this face gives 0.25 J/m².", "The remaining notes are on the crystal's structure and ground state.", "Its volume ends 6% smaller than in the measured structure from which it began. The calculation leaves out thermal and zero-point expansion."]}, "run_times": {"this_property": ["The learned potential PET-OMat, first guess at the structure, which DFT may not use (80 atoms): 59 s on 4 vCPUs (AMD EPYC).", "The learned potential PET-OMat, screening and relaxations of candidate slabs, 6 runs: from 11 s (at most 128 atoms) to 30 min (at most 200 atoms, 7 faces) on 16 vCPUs, summing to 53 min.", "r²SCAN+rVV10 relaxation in a fixed cell, 10 runs (cell with vacuum): from 98 s (160 atoms, 4 k-points, 18 steps) to 6.2 min (240 atoms, 4 k-points, 17 steps) on 16 vCPUs, summing to 32 min.", "r²SCAN+rVV10 single point, 18 runs: from 11 s (80 atoms, 24 k-points) to 1.7 min (160 atoms, 6 k-points, cell with vacuum) on 16 vCPUs, summing to 14 min.", "r²SCAN+rVV10 single point with band energies, 6 runs: from 19 s (80 atoms, 12 k-points, bands at 1 k-point) to 4.9 min (240 atoms, 6 k-points, bands at 17 k-points, cell with vacuum) on 16 vCPUs, summing to 18 min.", "HSE06 single point with band energies (80 atoms, 12 k-points, bands at 1 k-point): 26 s on 32 vCPUs (AMD EPYC).", "HSE06 single point, 5 runs (160 atoms, cell with vacuum): from 2.2 min (2 k-points) to 5.5 min (4 k-points) on 16 vCPUs (Intel Xeon), summing to 17 min.", "Together these used 36 vCPU-hours.", "These runs were for 5 cuts of its faces together."]}}